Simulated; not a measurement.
{"formula": "C16H16BrNO2", "space_group": "P-1", "property": "effective masses", "method": {"name": "r²SCAN+rVV10 without spin–orbit coupling or phonons, as the bare bands' conductivity masses, averaged over each edge's carriers at 300 K", "program": "The DFT code and BoltzTraP2 26.3.1"}, "notes": ["A carrier's mass is the harmonic mean over directions.", "The distance to the next band is the least at one k-point, among the states within 0.1 eV of the edge.", "A density-of-states mass gives the effective density of states at 300 K, and can lie under the conductivity mass where a band isn't parabolic.", "Coordinates of k are in the reciprocal axes of the conventional cell.", "The remaining notes are on the crystal's structure and ground state.", "In a crystal of molecules, the gap in r²SCAN+rVV10 was typically 35 to 45% narrower than by G₀W₀ in our tests."], "values": {"electron_mass_mₑ": 3.8, "electron_masses_by_direction_mₑ": {"at 6° from the normal to the bc plane": 2.4, "at 18° from [011]": 3.6, "at 20° from b": 12}, "electron_density_of_states_mass_mₑ": 4.2, "effective_density_of_conduction_states_at_300_K_per_cm3": 2.1e+20, "conduction_bottom_at": "zone-boundary point k = (0.5, −0.5, 0)", "distance_to_the_next_conduction_band_eV": 0.08, "hole_mass_mₑ": 15, "hole_masses_by_direction_mₑ": {"at 3° from c": 8.8, "at 12° from [1−10]": 19, "at 17° from [110]": 25}, "hole_density_of_states_mass_mₑ": 7.5, "effective_density_of_valence_states_at_300_K_per_cm3": 5.2e+20, "valence_top_at": "Γ", "distance_to_the_next_valence_band_eV": 0.12}, "structure": {"cell": {"a": 7.547, "b": 9.303, "c": 9.561, "alpha": 104.84, "beta": 93.64, "gamma": 92.47}, "sites": [["C", "2i", 0.0142, 0.1833, 0.1286], ["C", "2i", 0.078, 0.0861, 0.2215], ["C", "2i", 0.0713, 0.3253, 0.1508], ["C", "2i", 0.1602, 0.1714, 0.3703], ["C", "2i", 0.1952, 0.409, 0.2775], ["C", "2i", 0.274, 0.3097, 0.3661], ["C", "2i", 0.2923, 0.0806, 0.4346], ["C", "2i", 0.2928, 0.6276, 0.1834], ["C", "2i", 0.3407, 0.5038, 0.2346], ["C", "2i", 0.3455, 0.4349, 0.7832], ["C", "2i", 0.3952, 0.3147, 0.8307], ["C", "2i", 0.4059, 0.1244, 0.9309], ["C", "2i", 0.4271, 0.7145, 0.1501], ["C", "2i", 0.4233, 0.6542, 0.6918], ["C", "2i", 0.4742, 0.1385, 0.3991], ["C", "2i", 0.481, 0.5275, 0.7511], ["H", "2i", 0.0241, 0.3884, 0.0761], ["H", "2i", 0.0266, 0.9944, 0.7672], ["H", "2i", 0.0782, 0.8672, 0.9644], ["H", "2i", 0.1144, 0.4868, 0.35], ["H", "2i", 0.1828, 0.0189, 0.1681], ["H", "2i", 0.1547, 0.654, 0.1727], ["H", "2i", 0.2068, 0.4574, 0.7682], ["H", "2i", 0.2642, 0.9618, 0.3864], ["H", "2i", 0.2846, 0.1015, 0.5513], ["H", "2i", 0.3065, 0.3765, 0.479], ["H", "2i", 0.3174, 0.7106, 0.7537], ["H", "2i", 0.373, 0.0051, 0.8878], ["H", "2i", 0.3624, 0.6086, 0.5796], ["H", "2i", 0.3971, 0.1614, 0.0487], ["H", "2i", 0.4486, 0.799, 0.5001], ["H", "2i", 0.4448, 0.9498, 0.6562], ["O", "2i", 0.2889, 0.2047, 0.8596], ["O", "2i", 0.4161, 0.8416, 0.1031], ["N", "2i", 0.4318, 0.2388, 0.3074], ["Br", "2i", 0.0338, 0.7657, 0.5008]], "relaxed_in": "r²SCAN+rVV10", "starting_structure": "a measured one from the Crystallography Open Database"}, "ground_state": {"method": "r²SCAN+rVV10", "program": "dft", "energy_above_hull_meV_per_atom": 252, "magnetic_order": "none"}, "notes_on_the_results": {"notes": ["The remaining notes are on the crystal's structure and ground state.", "Its volume ends 7% smaller than in the measured structure from which it began. The calculation leaves out thermal and zero-point expansion."], "on_the_method": {"known_error": "We have no test on crystals of molecules or on bands as narrow as its electrons' and holes', whose masses depend strongly on the functional, and whose real carriers often hop as small polarons."}}, "run_times": {"this_property": ["r²SCAN+rVV10 single point with band energies, 5 runs (72 atoms, 18 k-points): from 20 s (bands at 50 k-points) to 2.0 min (bands at 320 k-points) on 16 vCPUs, summing to 5.0 min.", "BoltzTraP2, band interpolation and Boltzmann transport (72 atoms, 5 bands, 453 irreducible k-points): 3 s on 4 vCPUs (Intel Xeon).", "Together these used 79 vCPU-minutes."]}}